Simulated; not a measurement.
{"material": "amorphous In₆₅Zn₂₂Zr₁₃ oxide", "family": "amorphous oxide semiconductors", "design": {"base": "In", "second": "Zr", "second_percent": 13, "third": "Zn", "third_percent": 22, "fourth": null, "fourth_percent": 0}, "nominal_atomic_percent": {"In": 26.48, "O": 59.27, "Zn": 8.96, "Zr": 5.3}, "method": "The learned potential PET-MAD-S 1.6 cooled 6 melts of about 98 atoms (starting temperature 3200 to 3600 K) at 70 to 230 K/ps, with its pressure corrected to DFT's, to 45% of their starting temperature, and then to 300 K in a few ps. r²SCAN+rVV10 then relaxed each glass's atoms and volume at 0 K. Springs kept the hot anions from pairing. So fast a quench leaves more disorder than a real glass has, and the composition may really crystallise or unmix. VASP then calculated the cells in r²SCAN+rVV10 at one k-point, without spin. A cell counts as relaxed if no force is over 0.15 eV/Å. A learned potential proposes how the ions follow a strain or a field, and directions in which it slides are pinned. That can leave one cell's modulus a fifth too high. The moduli are Voigt's averages, an upper bound. Neighbours are counted within 1.32 times the cation's usual distance to its three nearest anions, and their means are over the cations. The mean bond length averages each kind of bond's median. The formation energy is from the elements' crystals and molecules, whose runs had their own cutoff and k-meshes, with no correction. The electrons' responses are plain r²SCAN's. ε∞ is from our DFT code, by perturbation theory on a 3×3×3 mesh, with the cells as VASP had relaxed them. The ions' part of κ is VASP's, with Born charges from a finite field at one k-point. The spectrum is VASP's, of independent electrons on a 3×3×3 mesh, with the empty bands raised by HSE06's shift. Tauc's line is fitted where α is 30,000 to 200,000 per cm, and no gap is given where it ends well below the cells' lowest transitions. The index is at 633 nm, from our DFT code's ε∞, with that spectrum's dispersion.", "check_against_measurements": {"summary": "Against measurements on dense films and bulk glasses of oxides and oxynitrides, this method's mean error, and its root-mean-square error in a change, were: density 1% low and 5% (45 cases); Young's modulus 18% low and 21% (29 cases); index 1% high and 3% (34 cases); dielectric constant κ 3% low and 37% (76 cases); Tauc gap 13% low and 23% (31 cases, and 1 with no value). Over amorphous materials of all sorts, they were 1% high and 2% for 50 bond lengths, and 1% high and 13% for 53 coordination numbers. No formation energy or thermal conductivity was compared. Those cases had ε∞ from VASP's finite field at one k-point, so the index and κ with our DFT code's ε∞ haven't been compared with measurements.", "properties": {"density": {"bar": "met", "least_change_taken_as_resolved": "12%"}, "Young's modulus": {"bar": "missed, with an error in a change of 21% (23% among films), against a bar of 11% and 64% for predicting no change", "least_change_taken_as_resolved": "26%"}, "refractive index": {"bar": "missed, with an error in a change of 4.1% among films, against a bar of 3.5% and 19% for predicting no change", "least_change_taken_as_resolved": "7%"}, "dielectric constant κ": {"bar": "missed, with an error in a change of 37% (45% among films), against a bar of 15% and 90% for predicting no change", "least_change_taken_as_resolved": "57%"}, "mean bond length": {"bar": "missed, with an error in a change of 2.7% among films, against a bar of 2% and 22% for predicting no change", "least_change_taken_as_resolved": "4%"}, "mean coordination number": {"bar": "missed, with an error in a change of 13% (15% among films), against a bar of 10% and 69% for predicting no change", "least_change_taken_as_resolved": "17%"}}}, "density_g_per_cm3": {"mean": 6.367, "standard_error": 0.028, "cells": 6}, "youngs_modulus_gpa": {"mean": 99.473, "standard_error": 3.428, "cells": 5}, "refractive_index": {"mean": 2.147, "standard_error": 0.01, "cells": 4}, "static_dielectric_constant": {"mean": 16.408, "standard_error": 0.642, "cells": 4}, "mean_coordination": {"mean": 5.321, "standard_error": 0.02, "cells": 6}, "mean_bond_length_angstrom": {"mean": 2.123, "standard_error": 0.001, "cells": 6}, "formation_energy_ev_per_atom": {"mean": -2.005, "standard_error": 0.01, "cells": 6}, "reuss_lower_bound_on_youngs_modulus_gpa": 79.073, "neighbours": {"In": {"O": {"number": 5.519, "median_distance_angstrom": 2.157}}, "O": {"In": {"number": 2.467, "median_distance_angstrom": 2.157}, "Zn": {"number": 0.648, "median_distance_angstrom": 1.995}, "Zr": {"number": 0.544, "median_distance_angstrom": 2.123}}, "Zn": {"O": {"number": 4.264, "median_distance_angstrom": 1.995}}, "Zr": {"O": {"number": 6.129, "median_distance_angstrom": 2.123}}}, "notes_on_the_results": {"remarks": ["1 of the 6 melts showed Bragg peaks at first, and ended amorphous only when cooled again, faster.", "Cell 6 gave no elastic constants. They came out unstable, which this method's noise can cause.", "HSE06's highest filled and lowest empty levels at Γ, which may be a defect's, lie 2.60, 2.54, 2.54, 2.37 eV apart in the cells. It puts the six levels on each side of the gap 1.13 eV further apart, on average, than r²SCAN does.", "No Tauc gap is given, since the fitted line ends below the cells' lowest transitions.", "The cells' own indices are 2.121, 2.141, 2.163, 2.163, and those cells' mean density is 6.353 g/cm³."]}, "run_times": ["r²SCAN response to a field in our DFT code, 4 runs (98 to 99 atoms): 30 to 35 s each on one H100."]}